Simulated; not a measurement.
{"formula": "Hg4CdF10", "space_group": "I4/m", "property": "orbital make-up of the electronic states", "method": {"name": "r²SCAN, with Löwdin's projections of the states", "program": "our DFT code", "known_error": "In our tests on 61 crystals, our DFT code and VASP agreed within 0.05 eV on a centre and 1 point on a share nine times in ten, but another choice of orbitals often changes a share by 10 to 60% of itself, and typically moves a centre by 0.1 eV, or by 0.3 for an early metal's d and 0.7 for a metal's p."}, "notes": ["Our DFT code projects the states on free atoms' orbitals, made orthogonal by Löwdin's method, and our own script averages over energy, so counts and shares are approximate.", "A shell's centre is the mean energy of the middle 80% of its filled states, over all its element's atoms, and its marks are the means around their 10% and 90% points. Its count includes its share of the bonds, so a formally empty shell has one too.", "What a shell has below the lowest energy that is counted, as in the 2s bands of N, O and F, is left out, so its count can be short.", "In our tests against measurement (in arXiv:1505.05245 and arXiv:2007.11150), r²SCAN put the d states of Zn and Cd 1.6 to 3.2 eV too high.", "Energies are from the valence-band top, and states are counted down to −12 eV, or −17 for Hg 5d and Cd 4d. A shell may have gaps between its marks, so its centre is a mean and needn't be a level. Weight in a distant band can pull a mark far out, and the centre too.", "The shares of the highest filled and the lowest empty state are means over any states that are degenerate with them. Those within 0.3 eV can differ, since a flatter band nearby can outweigh that state.", "These states are calculated without spin–orbit coupling, which would split Hg 5d.", "The remaining notes are on the crystal's structure and ground state.", "The gap of a halide in r²SCAN is typically 25 to 35% too narrow, by our tests.", "With spin–orbit coupling a gap in r²SCAN is usually too narrow, so it needn't be nearer the real one than the gap without."], "caution": "Some of these results are doubtful; see the notes after them.", "structure": {"cell": {"a": 8.721, "c": 5.517}, "sites": [["Hg", "8h", 0.2011, 0.3996, 0], ["Cd", "2a", 0, 0, 0], ["F", "4d", 0, 0.5, 0.25], ["F", "16i", 0.0986, 0.1962, 0.2455]], "relaxed_in": "r²SCAN", "starting_structure": "a calculated one from the Alexandria database"}, "values": {"filled_shells": {"Hg 5d": {"electrons_per_atom": 9.9, "centre_eV": -3.23, "lower_mark_eV": -4.6, "upper_mark_eV": -0.6}, "Cd 4d": {"electrons_per_atom": 10.0, "centre_eV": -5.01, "lower_mark_eV": -5.4, "upper_mark_eV": -2.9}, "F 2p": {"electrons_per_atom": 5.7, "centre_eV": -2.08, "lower_mark_eV": -4.5, "upper_mark_eV": -0.2}}, "shares_within_0.3_eV_of_the_valence_band_top_percent": {"F 2p": 69, "Hg 5d": 30, "the rest": 1}, "shares_within_0.3_eV_of_the_conduction_band_bottom_percent": {"F 2p": 5, "the rest": 94}, "shares_of_the_highest_filled_state_percent": {"F 2p": 64, "Hg 5d": 35}, "shares_of_the_lowest_empty_state_percent": {"F 2p": 1, "the rest": 99}}, "ground_state": {"method": "r²SCAN", "program": "our DFT code", "energy_above_hull_meV_per_atom": 1, "magnetic_order": "none"}, "notes_on_the_results": {"notes": ["The rest of the states lies in shells that aren't named, such as most elements' outer s, or in no orbital, as between the atoms. At the conduction-band bottom it is so large that the named shells are a poor description. Most metals' empty p shells aren't projected on, so their neighbours' counts and shares take in part of that weight."]}, "run_times": {"this_property": ["Our DFT code, r²SCAN single point with density of states (15 atoms, 6×6×6 k-mesh, 12×12×12 k-mesh for the density of states): 13 s on 16 vCPUs (AMD EPYC)."]}}